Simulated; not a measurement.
{"formula": "Sr3RhTiO7", "space_group": "I4mm", "property": "magnetic moments under pressure", "method": {"name": "r²SCAN, from cells of slightly less and more volume with the shape and atoms relaxed, at 0 K", "program": "dft", "known_error": "In our tests of r²SCAN on three strongly magnetic metals, the net moment's fall with pressure was within 12% of the measured one in two of them, but three times too small in YFe₂, and in 29 crystals whose d ln m/d ln V was 1 or more, another meta-GGA found no magnetic order in half, and typically differed by a factor of two in the rest."}, "notes": ["The remaining notes are on the crystal's structure and ground state.", "Without a U, r²SCAN can turn an insulating oxide or halide with moments into a metal.", "r²SCAN can give a metal moments that are too large, or that the real one lacks, and can choose the wrong order."], "caution": "Some of these results are doubtful; see the notes after them.", "structure": {"cell": {"a": 3.905, "c": 20.404}, "sites": [["Sr", "2a", 0, 0, 0], ["Sr", "2a", 0, 0, 0.1835], ["Sr", "2a", 0, 0, 0.3689], ["Rh", "2a", 0, 0, 0.7819], ["Ti", "2a", 0, 0, 0.5863], ["O", "2a", 0, 0, 0.4908], ["O", "2a", 0, 0, 0.6828], ["O", "2a", 0, 0, 0.8808], ["O", "4b", 0, 0.5, 0.0874], ["O", "4b", 0, 0.5, 0.2801]], "relaxed_in": "r²SCAN", "starting_structure": "a calculated one, made by putting other elements into a structure from the Materials Project or the Crystallography Open Database and relaxing it with the learned potential PET-OMat"}, "values": {"log_moment_slope_with_log_volume": null, "hydrostatic_bulk_modulus_GPa": 152}, "ground_state": {"method": "r²SCAN", "program": "dft", "energy_above_hull_meV_per_atom": 13, "magnetic_order": "ferromagnetic", "kind_of_order_is_decided_in_this_method": false}, "notes_on_the_results": {"notes": ["With 2% less and more volume (steps of 0.02 in ln V), and the shape and atoms relaxed, in the same magnetic order, the pressure changes by +3.21 and −2.88 GPa, which is a bulk modulus of 152 GPa. Each 1% of volume changes a by 0.32% and c by 0.36%.", "The integral of the spin density's size, which is 0.10 μB per atom, changes by −0.49% when squeezed and by +1.76% when stretched. Those make no single slope, as where the spin state changes. The squeezed side alone gives a d ln m/d ln V of 0.25 and the stretched side 0.88, and neither counts as a result.", "The remaining notes are on the crystal's structure and ground state.", "The magnetic order is undecided, since the lowest states are too close to rank with confidence.", "The ground state leaves out spin–orbit coupling, which is strong on Rh, and can change or remove the moments, and with them the order and any gap."]}, "run_times": {"this_property": ["r²SCAN relaxation in a fixed cell, 5 runs (12 atoms, 675 k-points, spin-polarised): from 24 s (2 steps) to 53 s (7 steps) on 16 vCPUs (AMD EPYC), summing to 3.2 min."]}}